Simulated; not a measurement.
{"formula": "La7ScAl8O24", "space_group": "Pm-3m", "property": "relaxed structure and formation energy", "method": {"name": "r²SCAN", "program": "dft", "known_error": "On oxides and halides in our tests, it missed measured formation enthalpies by 0.07 eV per atom and volumes by 1% on average. Its competing phases and elements may have used any of our builds. Put on one zero, their energies agreed within 0.13 meV per atom in nine of ten, but about one magnetic run in fifty ended in another state."}, "notes": ["A learned potential took the relaxation's first steps, and DFT finished it. No distortion of lower symmetry was looked for, except any that an order of spins or orbitals brings, so the crystal may be unstable against one.", "The hull is built from a list of measured and predicted phases of these elements, in the same method. Most of those were relaxed by a learned potential and then loosely by DFT, which in a few left the potential's cell as it was.", "In our tests the cohesive energies of 22 transition metals missed by 0.4 eV per atom on average, and a compound carries its elements' errors in proportion.", "A label such as La1 counts that element's sites, in the structure's order.", "The formation energy is relative to double hcp La, hcp Sc (ferromagnetic in r²SCAN, unlike the real metal; the moments lower that metal by about 40 meV per Sc atom), fcc Al and O₂ molecules.", "Our list of phases has no other structure of this formula, so none was compared.", "The relaxed crystal is itself among the listed phases, one from the Materials Project.", "The gap in r²SCAN is typically 20 to 30% too narrow, by our tests."], "caution": "Some of these results are doubtful; see the notes after them.", "structure": {"cell": {"a": 7.533}, "sites": [["La", "1a", 0, 0, 0], ["La", "3c", 0, 0.5, 0.5], ["La", "3d", 0.5, 0, 0], ["Sc", "1b", 0.5, 0.5, 0.5], ["Al", "8g", 0.2524, 0.2524, 0.2524], ["O", "12i", 0, 0.2511, 0.2511], ["O", "12j", 0.5, 0.2544, 0.2544]], "relaxed_in": "r²SCAN", "before_relaxation": {"source": "a calculated one from the Materials Project", "space_group": "Pm-3m", "cell": {"a": 7.571}, "sites": [["La", "1a", 0, 0, 0], ["La", "3c", 0, 0.5, 0.5], ["La", "3d", 0.5, 0, 0], ["Sc", "1b", 0.5, 0.5, 0.5], ["Al", "8g", 0.2512, 0.2512, 0.2512], ["O", "12i", 0, 0.2502, 0.2502], ["O", "12j", 0.5, 0.2524, 0.2524]]}}, "values": {"formation_energy_eV_per_atom": -3.548, "energy_above_hull_meV_per_atom": 65, "cohesive_energy_eV_per_atom": 6.76, "band_gap_eV": 3.06, "density_g_per_cm3": 6.28, "volume_Å3_per_atom": 10.69, "magnetic_order": "none", "dimensions_of_bonding": 3, "is_polar": false, "nearest_neighbours_Å": {"Al–O": 1.87, "Sc–O": 2.62, "La–O": 2.65}, "neighbours": {"La1, La2 and La3": "12 O at 2.65 to 2.71 Å [LaO₁₂ cuboctahedron]", "Sc": "12 O at 2.62 Å [ScO₁₂ cuboctahedron]", "Al": "6 O (3 at 1.87 and 3 at 1.90 Å) [AlO₆ octahedron]", "O1": "2 Al at 1.90 Å (179° apart) and 4 La (1 at 2.65, 2 at 2.66 and 1 at 2.67 Å)", "O2": "2 Al at 1.87 Å (179° apart), 1 Sc at 2.62 Å and 3 La (2 at 2.66 and 1 at 2.71 Å)"}, "shortest_distances_of_other_pairs_Å": {"Sc–Al": 3.23, "La–Al": 3.25, "Al–Al": 3.73, "La–La": 3.77, "La–Sc": 3.77}, "lowest_mixture_of_other_formulas": [{"formula": "LaAlO3", "space_group": "R-3c", "share_of_atoms": 0.875, "formation_energy_eV_per_atom": -3.617, "structure_is_from": "the Materials Project"}, {"formula": "Sc3AlO6", "space_group": "R-3", "share_of_atoms": 0.083, "formation_energy_eV_per_atom": -3.721, "structure_is_from": "Alexandria"}, {"formula": "Al2O3", "space_group": "R-3c", "share_of_atoms": 0.042, "formation_energy_eV_per_atom": -3.308, "structure_is_from": "the Materials Project"}], "energy_above_that_mixture_meV_per_atom": 65}, "notes_on_the_results": {"notes": ["Through its 12 O, La1 shares faces with 6 La and 8 Al, and corners with 12 La. Through its 12 O, La2 shares faces with 4 La, 2 Sc and 8 Al, and corners with 12 La. Through its 12 O, La3 shares faces with 6 La and 8 Al, and corners with 8 La and 4 Sc. Through its 12 O, Sc shares faces with 6 La and 8 Al, and corners with 12 La. Through its 6 O, Al shares faces with 7 La and 1 Sc, and corners with 6 Al (Al–O–Al 179°).", "No moments survive from a start with parallel spins.", "Whether the band gap is direct is left open, since the calculated cell is nearly 8 copies of a smaller one, whose bands it folds together."]}, "run_times": {"relaxation_and_ground_state": ["The learned potential PET-MAD, first guess at the structure, which DFT may not use (40 atoms): 13 s on 4 vCPUs (AMD EPYC).", "r²SCAN single point, 2 runs (40 atoms): 16 s (3×3×3 k-mesh, spin-polarised) and 19 s (5×5×5 k-mesh) on 4 vCPUs (AMD EPYC).", "r²SCAN relaxation (40 atoms, 3×3×3 k-mesh, 6 steps): 10 s on 16 vCPUs (AMD EPYC).", "r²SCAN single point with band energies (40 atoms, 3×3×3 k-mesh, bands at 14 k-points): 8 s on 16 vCPUs (AMD EPYC).", "r²SCAN single point with band energies (40 atoms, 3×3×3 k-mesh, bands at 2 k-points): 11 s on 4 vCPUs (AMD EPYC).", "Together these used 8.7 vCPU-minutes."]}}